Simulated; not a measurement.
{"formula": "Ca6ON2F3", "space_group": "C2/m", "property": "dielectric response", "method": {"name": "PBEsol perturbation theory, at 0 K", "program": "dft", "known_error": "In our tests of PBEsol on magnetic insulators, nearly all with a U, the electronic permittivity was typically 17% above the measured one (17 crystals, whose mean errors ran from 5 to 40%), and the static one typically 15% off, mostly too high, and at worst by about 43% (19, many measured at room temperature)."}, "notes": ["The remaining notes are on the crystal's structure and ground state.", "r²SCAN can choose the wrong magnetic order, or give one to a crystal that really has none."], "caution": "The crystal's structure or ground state is in some doubt; see the notes after the results.", "structure": {"cell": {"a": 5.962, "b": 10.833, "c": 6.037, "beta": 105.02}, "sites": [["Ca", "4i", 0.2825, 0, 0.7852], ["Ca", "8j", 0.2236, 0.1674, 0.2253], ["O", "2a", 0, 0, 0], ["N", "4g", 0, 0.334, 0], ["F", "2d", 0, 0.5, 0.5], ["F", "4h", 0, 0.2244, 0.5]], "relaxed_in": "r²SCAN", "starting_structure": "a calculated one from the Alexandria database"}, "values": {"static_permittivity": null, "electronic_permittivity": null, "ionic_permittivity": null, "refractive_index": null, "principal_refractive_indices": null, "birefringence": null, "reflectance_below_the_gap": null, "electronic_polarisability_Å3_per_formula_unit": null, "static_permittivity_tensor": null, "electronic_permittivity_tensor": null, "born_charges_e": null, "infrared_active_frequencies_cm-1": null, "permittivity_that_each_adds": null, "other_optical_frequencies_cm-1": null, "highest_polar_longitudinal_frequency_cm-1": null}, "ground_state": {"method": "r²SCAN", "program": "dft", "energy_above_hull_meV_per_atom": 79, "magnetic_order": "ferromagnetic", "kind_of_order_is_decided_in_this_method": false}, "notes_on_the_results": {"notes": ["No permittivity is given. In r²SCAN the gap is under 0.3 eV, so the crystal was relaxed again in PBEsol. These results are for that crystal, and the structure that is given is the one from which it began. The new cell is 1.8% smaller. In PBEsol the crystal has no gap, so it screens a steady field completely.", "The remaining notes are on the crystal's structure and ground state.", "The magnetic order is undecided, since a rougher run with opposed spins, which are slight within the atomic spheres, ended near or below parallel spins and wasn't followed up.", "In r²SCAN, a gap as narrow as this crystal's is often half the real one, or less."]}, "run_times": {"this_property": ["PBEsol single point (12 atoms, 60 k-points, spin-polarised): 13 s on 4 vCPUs (Intel Xeon).", "PBEsol single point (12 atoms, 525 k-points, spin-polarised): 19 s on 16 vCPUs (Intel Xeon).", "PBEsol relaxation (12 atoms, 200 k-points, spin-polarised, 5 steps): 26 s on 16 vCPUs (Intel Xeon).", "PBEsol single point with band energies, 4 runs (12 atoms, 525 k-points, spin-polarised): from 12 s (bands at 335 k-points) to 28 s (bands at 15 k-points) on 16 vCPUs, summing to 82 s.", "Together these used 35 vCPU-minutes."]}}